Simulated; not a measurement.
{"formula": "PdGe4", "space_group": "P4/nbm", "property": "optical response and colour of a metal", "method": {"name": "r²SCAN+rVV10", "program": "dft", "known_error": "In our tests on 21 metals, its reflectance near 633 nm missed the measured one by 4 percentage points in the median, but by 19 to 28 in copper, TiN and AuAl₂, and in an earlier test by 38 in VN."}, "notes": ["The spectrum is that of independent particles, without local fields or spin–orbit coupling. The free electrons' damping isn't calculated, but taken as 0.1 eV. The transitions between bands are smeared by 0.1 eV, and their lifetimes, which would smooth peaks and dips, are left out.", "A reflectance is a flat surface's at normal incidence, and the colour is that of its mirror reflection in daylight. They and ε are means over polarisations. The film is free-standing and has that mean ε, and the sunlight is AM1.5G. The sphere is far smaller than the wavelength, and a value for a range is a mean over photon energy.", "The lowest plasmon is taken as the first energy at which ε₁ rises through zero with an ε₂ under 2, or under 5 if that zero is sharp. The strongest peak of energy loss can lie far higher. Over 8 eV ε₁ often grazes zero, so the plasmon can be many eV wide, and another zero could have counted. Its energy hasn't been tested against measurement."], "caution": "The crystal's structure or ground state is in some doubt; see the notes after the results.", "structure": {"origin_choice": 2, "cell": {"a": 5.743, "c": 5.47}, "sites": [["Pd", "2a", 0.25, 0.25, 0], ["Ge", "8m", 0.0619, 0.9381, 0.2824]], "relaxed_in": "r²SCAN+rVV10", "starting_structure": "a guess, made by putting other elements into a structure that a learned potential had relaxed, and scaling its cell"}, "values": {"unscreened_plasma_energy_of_free_electrons_eV": 6.09, "least_unscreened_plasma_energy_over_polarisations_eV": 5.83, "polarisation_of_plasmon_and_onset": "none, as they are those of the mean ε", "lowest_plasmon_eV": 17.69, "interband_onset_eV": null, "reflectance_percent": {"450 nm": 70, "550 nm": 68, "633 nm": 68, "650 nm": 69}, "permittivity_at_633_nm": {"ε1": -12, "ε2": 31}, "interband_ε2": {"0.5 eV": 103, "0.75 eV": 74, "1 eV": 58, "1.25 eV": 51, "1.5 eV": 40, "2 eV": 30, "3 eV": 15, "5 eV": 7.5}, "plasmonic_quality_−ε1/ε2_at_633_nm": 0.4, "colour_CIELAB": {"L*": 86, "a*": 0, "b*": -1, "C*": 1}, "sunlight_absorbed_by_an_opaque_piece_percent": 28, "daylight_through_a_10_nm_film_percent": 13, "width_of_hyperbolic_range_eV": 0.0, "absorption_of_a_small_sphere_in_water_um2_per_um3": {"400 to 700 nm": 9.7, "700 to 1350 nm": 2.9}, "mean_interband_ε2_from_800_to_2500_nm": 61}, "ground_state": {"method": "r²SCAN+rVV10", "program": "dft", "energy_above_hull_meV_per_atom": 253, "magnetic_order": "none"}, "notes_on_the_results": {"notes": ["The free electrons' plasma energy is 6.09 eV (6.2 across c and 5.8 along c). With the transitions between bands, the lowest plasmon lies at 17.69 eV, where the mean ε₁ rises through zero and ε₂, with the free electrons' part, is 0.42.", "The mean ε₂ of the transitions between bands is already over 1 at 0.3 eV, the lowest energy that is looked at, so no onset is given. A clear window, in which it stays under 1 just above the plasmon, is looked for only where the plasmon lies under 5 eV.", "At 633 nm, depending on the polarisation, it reflects 71% across c and 63% along c, a contrast of 7 points by the unrounded values.", "The absorption of a small sphere of it in water has no strong, clear peak between 0.5 and 5 eV, but rises to 58 μm² per μm³ by 5 eV. The sphere's plasmon needs ε₁ near −3.5 and a small ε₂.", "The remaining notes are on the crystal's structure and ground state.", "The crystal's strongest bonds, judged by their lengths, formed layers before its relaxation, and now form a three-dimensional network.", "Another structure of this formula, one built by analogy in space group Ccce, lies 31 meV per atom below the crystal."]}, "run_times": {"this_property": ["r²SCAN+rVV10 single point with independent-particle optics (10 atoms, 320 k-points, 64 empty bands): 27 min on 4 vCPUs (AMD EPYC)."]}}